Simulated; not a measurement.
{"formula": "C6H6N4O4", "space_group": "Cc", "property": "effective masses", "method": {"name": "r²SCAN+rVV10 without spin–orbit coupling or phonons, as the bare bands' conductivity masses, averaged over each edge's carriers at 300 K", "program": "The DFT code and BoltzTraP2 26.3.1"}, "notes": ["A carrier's mass is the harmonic mean over directions.", "The distance to the next band is the least at one k-point, among the states within 0.1 eV of the edge.", "Coordinates of k are in the reciprocal axes of the conventional cell."], "caution": "The crystal's structure or ground state is in some doubt; see the notes after the results.", "structure": {"cell": {"a": 12.469, "b": 9.118, "c": 7.345, "beta": 122.05}, "sites": [["C", "4a", 0, 0.0315, 0], ["C", "4a", 0.0487, 0.3325, 0.0835], ["C", "4a", 0.1083, 0.0844, 0.1962], ["C", "4a", 0.1297, 0.2332, 0.2366], ["C", "4a", 0.4205, 0.3606, 0.3462], ["C", "4a", 0.4447, 0.2143, 0.3846], ["H", "4a", 0.032, 0.1866, 0.5668], ["H", "4a", 0.2106, 0.2707, 0.3866], ["H", "4a", 0.287, 0.37, 0.7708], ["H", "4a", 0.3406, 0.3979, 0.1945], ["H", "4a", 0.371, 0.2306, 0.7712], ["H", "4a", 0.3854, 0.1341, 0.2636], ["O", "4a", 0.0053, 0.4252, 0.4898], ["O", "4a", 0.1648, 0.4778, 0.8079], ["O", "4a", 0.1857, 0.1461, 0.827], ["O", "4a", 0.2824, 0.0409, 0.5318], ["N", "4a", 0.074, 0.4846, 0.1296], ["N", "4a", 0.1969, 0.0116, 0.8599], ["N", "4a", 0.3663, 0.3417, 0.7699], ["N", "4a", 0.4724, 0.39, 0.96]], "relaxed_in": "r²SCAN+rVV10", "starting_structure": "a measured one from the Crystallography Open Database"}, "values": {"electron_mass_mₑ": 4.1, "electron_masses_by_direction_mₑ": {"along b": 2.3, "at 15° from the normal to the ab plane": 5.8, "at 15° from a": 7.5}, "electron_density_of_states_mass_mₑ": 5.8, "effective_density_of_conduction_states_at_300_K_per_cm3": 3.5e+20, "conduction_bottom_at": "zone-boundary point k = (1, 0, −0.5)", "distance_to_the_next_conduction_band_eV": 0.0, "hole_mass_mₑ": 6.7, "hole_masses_by_direction_mₑ": {"at 3° from the normal to the bc plane": 5.4, "along b": 6.4, "at 3° from c": 9.8}, "hole_density_of_states_mass_mₑ": 12, "effective_density_of_valence_states_at_300_K_per_cm3": 9.8e+20, "valence_top_at": "near k = (1, 0.11, 0)", "distance_to_the_next_valence_band_eV": 0.08}, "ground_state": {"method": "r²SCAN+rVV10", "program": "dft", "energy_above_hull_meV_per_atom": 525, "magnetic_order": "none"}, "notes_on_the_results": {"notes": ["Two bands meet at the conduction bottom, to within 5 meV.", "The remaining notes are on the crystal's structure and ground state.", "Its volume ends 5% smaller than in the measured structure from which it began. The calculation leaves out thermal and zero-point expansion.", "Another structure of this formula, a measured one (COD 2218124) in space group P-1, made of separate C₆H₆O₄N₄ molecules whose atoms are bonded differently, lies 81 meV per atom below the crystal.", "In our tests on crystals of molecules, so narrow a gap in r²SCAN+rVV10 was typically 25 to 40% narrower than HSE06's, which may itself be too narrow."], "on_the_method": {"known_error": "We have no test on crystals of molecules or on bands as narrow as its electrons' and holes', whose masses depend strongly on the functional, and whose real carriers often hop as small polarons."}}, "run_times": {"this_property": ["r²SCAN+rVV10 single point with band energies, 6 runs (40 atoms, 24 k-points): from 4 s (bands at 1 k-point) to 55 s (bands at 320 k-points) on 16 vCPUs, summing to 3.7 min.", "BoltzTraP2, band interpolation and Boltzmann transport (40 atoms, 5 bands, 530 irreducible k-points): 4 s on 4 vCPUs (AMD EPYC).", "Together these used 60 vCPU-minutes."]}}